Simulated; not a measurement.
{"formula": "Sc5GeSe5", "space_group": "C2/m", "property": "electric field gradients and quadrupole couplings", "method": {"name": "r²SCAN", "program": "dft", "known_error": "In our tests on 74 crystals, 83 quadrupole couplings of various elements lay typically 10% from the measured ones, and within 25% four times in five, though small ones can be far off."}, "notes": ["The gradients are for atoms at rest. Vzz is the tensor's principal value of largest size. A coupling is the size of eQVzz/h, for the isotope's tabulated quadrupole moment Q (Stone, IAEA, INDC(NDS)-0833, 2021). A site's number counts its element's sites in the structure's order."], "caution": "Some of these results are doubtful; see the notes after them.", "structure": {"cell": {"a": 12.214, "b": 5.449, "c": 7.696, "beta": 108.43}, "sites": [["Sc", "2a", 0, 0, 0], ["Sc", "4i", 0.3383, 0, 0.6698], ["Sc", "4i", 0.3407, 0, 0.1707], ["Ge", "2b", 0, 0.5, 0], ["Se", "2d", 0, 0.5, 0.5], ["Se", "4i", 0.1699, 0, 0.3341], ["Se", "4i", 0.1697, 0, 0.8365]], "relaxed_in": "r²SCAN", "starting_structure": "a calculated one from the Alexandria database"}, "values": {"sites": {"Sc1": {"Vzz_1e21_V_per_m2": -3.21, "asymmetry": 0.11, "Vzz_axis": "along b (towards a neighbouring Ge)", "isotope": "45Sc", "quadrupole_coupling_size_MHz": 17.1, "highest_NQR_line_MHz": 3.65}, "Sc2": {"Vzz_1e21_V_per_m2": -1.69, "asymmetry": 0.27, "Vzz_axis": "along its bonds to Ge and Se", "isotope": "45Sc", "quadrupole_coupling_size_MHz": 8.98, "highest_NQR_line_MHz": 1.91}, "Sc3": {"Vzz_1e21_V_per_m2": -2.05, "asymmetry": 0.94, "Vzz_axis": "along its bonds to Ge and Se", "isotope": "45Sc", "quadrupole_coupling_size_MHz": 10.9, "highest_NQR_line_MHz": 2.11}, "Ge": {"Vzz_1e21_V_per_m2": 2.05, "asymmetry": 0.26, "isotope": "73Ge", "quadrupole_coupling_size_MHz": 9.74, "highest_NQR_line_MHz": 1.61}, "Se1": {"Vzz_1e21_V_per_m2": -8.01, "asymmetry": 0.26}, "Se2": {"Vzz_1e21_V_per_m2": -3.41, "asymmetry": 0.27}, "Se3": {"Vzz_1e21_V_per_m2": -3.82, "asymmetry": 0.13}}}, "ground_state": {"method": "r²SCAN", "program": "dft", "energy_above_hull_meV_per_atom": 0, "magnetic_order": "none"}, "notes_on_the_results": {"notes": ["At Ge, Se1, Se2 and Se3, a coarser mesh of k-points may change the gradient by up to a quarter, or by 0.04 × 10²¹ V/m² where it is small.", "Where the asymmetry is near 1, Vzz's sign and axis say little."]}, "run_times": {"this_property": ["r²SCAN single point with electric field gradients, 2 runs (11 atoms): 15 s (420 k-points) and 27 s (972 k-points) on 16 vCPUs (AMD EPYC)."]}}